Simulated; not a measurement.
{"formula": "K(O2)F2", "space_group": "C2/m", "property": "relaxed structure and formation energy", "method": {"name": "r²SCAN+rVV10", "program": "dft", "known_error": "On layered crystals in our tests, it missed measured formation enthalpies by 0.08 eV per atom and volumes by 1.9% on average; but in 131 F-rich crystals, r²SCAN+rVV10, mostly without a U, made every volume smaller than the measured one, by 6% on average. Its competing phases and elements may have used any of our builds. Put on one zero, their energies agreed within 0.13 meV per atom in nine of ten, but about one magnetic run in fifty ended in another state."}, "notes": ["DFT took every step of the relaxation. No distortion of lower symmetry was looked for, except any that an order of spins or orbitals brings, so the crystal may be unstable against one.", "The hull is built from a list of measured and predicted phases of these elements, in the same method. Most of those were relaxed by a learned potential and then loosely by DFT, which in a few left the potential's cell as it was.", "The formation energy is relative to bcc K, O₂ molecules and F₂ molecules.", "Our list of phases has no other structure of this formula, so none was compared.", "Its gap is called direct or indirect in the zone of the magnetic cell, which is twice as large as the crystal's primitive cell and folds its bands.", "Where the moments lie on non-metals, the gap in r²SCAN+rVV10 can be far narrower than a hybrid functional's.", "r²SCAN+rVV10 can choose the wrong magnetic order, or give one to a crystal that really has none."], "caution": "Some of these results are doubtful; see the notes after them.", "structure": {"cell": {"a": 6.445, "b": 4.005, "c": 6.297, "beta": 79.12}, "sites": [["K", "2a", 0, 0, 0], ["O", "4i", 0.409, 0, 0.507], ["F", "4i", 0.302, 0, 0.2189]], "relaxed_in": "r²SCAN+rVV10", "before_relaxation": {"source": "a calculated one from the Alexandria database", "space_group": "C2/m", "cell": {"a": 6.943, "b": 4.105, "c": 6.751, "beta": 90.38}, "sites": [["K", "2a", 0, 0, 0], ["O", "4i", 0.4151, 0, 0.4826], ["F", "4i", 0.3364, 0, 0.1945]]}}, "values": {"formation_energy_eV_per_atom": -1.228, "energy_above_hull_meV_per_atom": 54, "cohesive_energy_eV_per_atom": 2.91, "band_gap_eV": 1.45, "gap_is_direct": false, "least_direct_gap_eV": 1.49, "density_g_per_cm3": 2.27, "volume_Å3_per_atom": 15.96, "magnetic_order": "antiferromagnetic", "kind_of_order_is_decided_in_this_method": true, "net_moment_μB_per_formula_unit": 0.0, "dimensions_of_bonding": 2, "is_polar": false, "nearest_neighbours_Å": {"O–O": 1.16, "O–F": 2.06, "K–F": 2.59}, "neighbours": {"K": "6 F (2 at 2.59 and 4 at 2.62 Å) [KF₆ octahedron, angles 80 to 100°]", "O": "1 O at 1.16 Å", "F": "1 O at 2.06 Å and 3 K (1 at 2.59 and 2 at 2.62 Å)"}, "shortest_distances_of_other_pairs_Å": {"K–K": 3.79}, "lowest_mixture_of_other_formulas": [{"formula": "KF2", "space_group": "I4/mmm", "share_of_atoms": 0.6, "formation_energy_eV_per_atom": -2.093, "structure_is_from": "our own calculations"}, {"formula": "O2", "space_group": "C2/m", "share_of_atoms": 0.4, "formation_energy_eV_per_atom": -0.068, "structure_is_from": "the Materials Project"}], "energy_above_that_mixture_meV_per_atom": 54}, "notes_on_the_results": {"notes": ["The strongest bonds, judged by their lengths, form layers and separate O₂ groups, and the shortest contact between those is O–F at 2.06 Å.", "Started from a learned potential's guess instead, DFT relaxes the crystal into another form, which isn't clearly lower."]}, "run_times": {"relaxation_and_ground_state": ["The learned potential PET-MAD, first guess at the structure, which DFT may not use (5 atoms): 13 s on 4 vCPUs (Intel Xeon).", "r²SCAN+rVV10 single point, 20 runs: from 4 s (5 atoms, 108 k-points, light settings) to 11 s (5 atoms, 320 k-points, spin-polarised, light settings) on 4 vCPUs, summing to 2.5 min.", "r²SCAN+rVV10 single point, 10 runs (spin-polarised): from 4 s (10 atoms, 64 k-points, light settings) to 7 s (10 atoms, 160 k-points, light settings) on 16 vCPUs (AMD EPYC), summing to 57 s.", "r²SCAN+rVV10 relaxation, 8 runs (spin-polarised): from 6 s (5 atoms, 294 k-points, 2 steps) to 16 s (10 atoms, 72 k-points, 2 steps) on 16 vCPUs, summing to 86 s.", "r²SCAN+rVV10 relaxation, 3 runs (5 atoms, spin-polarised): from 7 s (75 k-points, 2 steps) to 18 s (108 k-points, 8 steps) on 4 vCPUs, summing to 40 s.", "r²SCAN+rVV10 single point with band energies, 2 runs (10 atoms, 240 k-points, spin-polarised): 9 s (bands at 44 k-points) and 15 s (bands at 121 k-points) on 16 vCPUs.", "Together these used 58 vCPU-minutes."]}}